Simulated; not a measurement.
{"formula": "YFe4Si6", "space_group": "I-42m", "property": "altermagnetism and spin splitting", "method": {"name": "r²SCAN", "program": "dft", "known_error": "Its classing of a given order agreed with a second analysis for all 137 antiferromagnets in our tests, so it is as sure as the calculated order and structure."}, "notes": ["The remaining notes are on the crystal's structure and ground state.", "r²SCAN puts the magnetic metals Cr, Fe and Co too low in energy beside many of their compounds, so one that has been made can seem unstable, most of all where that element is among its competing phases.", "r²SCAN can give a metal moments that are too large, or that the real one lacks, and can choose the wrong order."], "caution": "The crystal's structure or ground state is in some doubt; see the notes after the results.", "values": {"is_altermagnet": false, "largest_spin_moment_within_a_sphere_μB": 0.68, "best_other_order_less_best_altermagnet_meV_per_magnetic_atom": -32}, "structure": {"cell": {"a": 6.013, "c": 8.356}, "sites": [["Y", "2a", 0, 0, 0], ["Fe", "8i", 0.1612, 0.1612, 0.4106], ["Si", "4c", 0, 0.5, 0], ["Si", "8i", 0.1871, 0.1871, 0.6987]], "relaxed_in": "r²SCAN", "starting_structure": "a calculated one from the Open Quantum Materials Database"}, "ground_state": {"method": "r²SCAN", "program": "dft", "energy_above_hull_meV_per_atom": 115, "magnetic_order": "antiferromagnetic"}, "notes_on_the_results": {"notes": ["In the calculated order, spins are parallel out to 2.74 Å, and opposed in half of the Fe–Fe pairs at 4.17 Å and in all at 4.34 Å. The real crystal's pattern can be another.", "It isn't an altermagnet, since a translation takes one spin's atoms to the other's, which makes the two spins' bands the same at every k-point. Of the orders that were searched, the best altermagnet lies 32 meV per Fe higher. That compares the best order of each sort on the structure and k-points of the search's rougher runs, and so leaves out what each gains by relaxing.", "The remaining notes are on the crystal's structure and ground state.", "In its magnetic order, a distortion shifts atoms by up to 0.03 Å, which is averaged out in the structure that is given."]}}